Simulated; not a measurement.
{"formula": "ScNiRhAu", "space_group": "Pmmm", "property": "relaxed structure and formation energy", "method": {"name": "r²SCAN", "program": "our DFT code", "known_error": "On magnetic metals in our tests, it missed measured formation enthalpies by 0.08 eV per atom and volumes by 2% on average. Its competing phases and elements may have used any of our builds. Put on one zero, their energies agreed within 0.13 meV per atom in nine of ten, but about one magnetic run in fifty ended in another state."}, "notes": ["A learned potential took the relaxation's first steps, and DFT finished it. No distortion of lower symmetry was looked for, except any that an order of spins or orbitals brings, so the crystal may be unstable against one.", "The values with spin–orbit coupling rest on a further run, with no atom moved and the spins started along c. All the others leave it out. In our tests on six compounds, our DFT code and VASP differed by 0.01 eV per atom on average in the coupling's effect on the formation energy.", "The hull is built from a list of measured and predicted phases of these elements, in the same method. Most of those were relaxed by a learned potential and then loosely by DFT, which in a few left the potential's cell as it was.", "In our tests the cohesive energies of 22 transition metals missed by 0.4 eV per atom on average, and a compound carries its elements' errors in proportion.", "The states at the Fermi level are averaged over about 0.1 eV.", "The formation energy is relative to hcp Sc (ferromagnetic in r²SCAN, unlike the real metal; the moments lower that metal by about 40 meV per Sc atom), ferromagnetic fcc Ni, fcc Rh and fcc Au.", "Our list of phases has no other structure of this formula, so none was compared.", "r²SCAN can give a metal moments that are too large, or that the real one lacks, and can choose the wrong order."], "structure": {"cell": {"a": 3.779, "b": 3.829, "c": 4.12}, "sites": [["Sc", "1a", 0, 0, 0], ["Ni", "1d", 0.5, 0, 0.5], ["Rh", "1f", 0.5, 0.5, 0], ["Au", "1g", 0, 0.5, 0.5]], "relaxed_in": "r²SCAN", "before_relaxation": {"source": "a calculated one from the Alexandria database", "space_group": "Pmmm", "cell": {"a": 3.811, "b": 3.901, "c": 4.138}, "sites": [["Sc", "1a", 0, 0, 0], ["Ni", "1d", 0.5, 0, 0.5], ["Rh", "1f", 0.5, 0.5, 0], ["Au", "1g", 0, 0.5, 0.5]]}}, "values": {"formation_energy_eV_per_atom": -0.605, "energy_above_hull_meV_per_atom": 23, "cohesive_energy_eV_per_atom": 4.99, "band_gap_eV": 0.0, "states_at_fermi_level_per_eV_per_atom": 0.75, "unenhanced_sommerfeld_coefficient_mJ_per_K2_per_mol_of_atoms": 1.77, "density_g_per_cm3": 11.24, "volume_Å3_per_atom": 14.9, "magnetic_order": "ferromagnetic", "kind_of_order_is_decided_in_this_method": true, "net_moment_μB_per_formula_unit": 0.57, "formation_energy_with_spin_orbit_eV_per_atom": -0.624, "band_gap_with_spin_orbit_eV": 0.0, "states_at_fermi_level_with_spin_orbit_per_eV_per_atom": 0.73, "dimensions_of_bonding": 3, "is_polar": false, "nearest_neighbours_Å": {"Ni–Au": 2.69, "Sc–Rh": 2.69}, "neighbours": {"Sc": "4 Rh at 2.69 Å, 4 Ni at 2.80 Å and 4 Au at 2.81 Å [cuboctahedron]", "Ni": "4 Au at 2.69 Å, 4 Sc at 2.80 Å and 4 Rh at 2.81 Å [cuboctahedron]", "Rh": "4 Sc at 2.69 Å, 4 Au at 2.80 Å and 4 Ni at 2.81 Å [cuboctahedron]", "Au": "4 Ni at 2.69 Å, 4 Rh at 2.80 Å and 4 Sc at 2.81 Å [cuboctahedron]"}, "shortest_distances_of_other_pairs_Å": {"Sc–Sc": 3.78, "Ni–Ni": 3.78, "Rh–Rh": 3.78, "Au–Au": 3.78}, "lowest_mixture_of_other_formulas": [{"formula": "Sc2Rh3Au3", "space_group": "Pmmm", "share_of_atoms": 0.286, "formation_energy_eV_per_atom": -0.706, "structure_is_from": "Alexandria"}, {"formula": "Sc5Rh6Au", "space_group": "Immm", "share_of_atoms": 0.286, "formation_energy_eV_per_atom": -0.949, "structure_is_by_analogy": true}, {"formula": "Ni", "share_of_atoms": 0.25}, {"formula": "ScAu2", "space_group": "I4/mmm", "share_of_atoms": 0.179, "formation_energy_eV_per_atom": -0.874, "structure_is_from": "the Materials Project"}], "energy_above_that_mixture_meV_per_atom": 23}, "repeats": [{"of": "relaxation and ground state", "report": ["VASP relaxed ScNiRhAu again in r²SCAN, from our DFT code's structure but with its own starting spins, with VASP's own PAW files and energies of the elements. Our DFT code's values are in brackets.", "It has space group Pmmm, with a = 3.781 Å (3.779 Å), b = 3.827 Å (3.829 Å), c = 4.120 Å (4.120 Å).", "Formation energy: −0.602 eV per atom (−0.605).", "Volume: 14.90 Å³ per atom (14.90).", "Gap: 0.00 eV (0.00).", "Net moment: 0.58 μB per formula unit (0.57).", "Largest site moment: 0.52 μB (0.51).", "Magnetism: ferromagnetic, with a net moment of 0.58 μB per formula unit (μ₀M = 0.114 T). The moments within atomic spheres, whose radii are about 0.4 of each atom's shortest bond and so grow with it, are Sc −0.07, Ni 0.52, Rh 0.22, Au 0.04 μB.", "This is the lowest state found from 11 collinear starts. On the structure relaxed from parallel spins, rougher runs with fewer k-points give the states these energies in meV per Ni, by the share of Ni–Ni pairs that are opposed: parallel, 0; all at 3.79 Å, all at 3.81 Å and all at 4.12 Å (0.4 μB on Ni and no moment on Rh), +20; all at 3.79 Å, none at 3.81 Å and all at 4.12 Å (0.3 μB on Ni and no moment on Rh), +25; none at 3.79 Å, all at 3.81 Å and none at 4.12 Å (0.4 μB on Ni and no moment on Rh), +26. With each relaxed and with the full k-points, the best other state lies 18.8 meV per Ni higher. The list leaves out further states, from +29 up."], "run_times": {"this_calculation": ["The learned potential PET-OMat, finite-difference Hessian to precondition DFT's relaxation, 5 runs: from 9 s (4 atoms) to 13 s (8 atoms) on 4 vCPUs (AMD EPYC), summing to 57 s."]}}], "run_times": {"relaxation_and_ground_state": ["The learned potential PET-OMat, first guess at the structure, which DFT may not use (4 atoms): 10 s on 4 vCPUs (AMD EPYC).", "Our DFT code, r²SCAN single point, 14 runs: from 6 s (4 atoms, 150 k-points, spin-polarised) to 38 s (8 atoms, 360 k-points, spin-polarised, light settings) on 4 vCPUs (AMD EPYC), summing to 4.1 min.", "Our DFT code, r²SCAN single point, 3 runs (8 atoms, spin-polarised): from 12 s (384 k-points, light settings) to 30 s (2,025 k-points) on 16 vCPUs (AMD EPYC), summing to 61 s.", "Our DFT code, r²SCAN relaxation, 4 runs (spin-polarised, 5 steps): from 10 s (4 atoms, 588 k-points) to 35 s (4 atoms, 4,050 k-points) on 16 vCPUs (AMD EPYC), summing to 82 s.", "Our DFT code, r²SCAN single point, 2 runs (8 atoms, 392 k-points, spin-polarised, light settings): 41 to 43 s each on 4 vCPUs (AMD EPYC).", "Our DFT code, r²SCAN single point with band energies (4 atoms, 4,050 k-points, bands at 530 k-points, spin-polarised): 18 s on 16 vCPUs (AMD EPYC).", "Our DFT code, r²SCAN single point with density of states (4 atoms, 2,662 k-points, spin-polarised): 20 s on 16 vCPUs (AMD EPYC).", "Our DFT code, r²SCAN+SOC single point with density of states (4 atoms, 2,662 k-points): 38 s on 16 vCPUs (AMD EPYC).", "Together these used 81 vCPU-minutes."]}}